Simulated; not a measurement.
{"formula": "LaMnF7", "space_group": "P2_1/c", "property": "relaxed structure and formation energy", "method": {"name": "r²SCAN+U (U = 1.7 eV on Mn)", "program": "dft", "known_error": "On oxides and halides with a U in our tests, it missed measured formation enthalpies by 0.03 eV per atom and volumes by 1% on average. Its competing phases and elements may have used one too. Put on one zero, their energies agreed within 0.13 meV per atom in nine of ten, but about one magnetic run in fifty ended in another state."}, "notes": ["A learned potential took the relaxation's first steps, and DFT finished it. No distortion of lower symmetry was looked for, except any that an order of spins or orbitals brings, so the crystal may be unstable against one.", "The hull is built from a list of measured and predicted phases of these elements, in the same method. Most of those were relaxed by a learned potential and then loosely by DFT, which in a few left the potential's cell as it was.", "The energies of the metals with a U, and of O₂, F₂ and Cl₂, each have a shift that is fitted to measured formation enthalpies.", "In our tests on fluorides of Cr and Co, the method favoured the metal's higher valence by about 0.2 eV per metal atom, which bears on the energy above the hull.", "A label such as F1 counts that element's sites, in the structure's order.", "The formation energy is relative to double hcp La, Mn's fitted energy and F₂'s fitted energy.", "Our list of phases has no other structure of this formula, so none was compared.", "In our tests on five chlorides and bromides, the gap in r²SCAN with a U was up to 1.5 eV too narrow. We have tested no fluoride, whose gap may be several eV too narrow.", "r²SCAN+U can choose the wrong magnetic order, or give one to a crystal that really has none."], "caution": "Some of these results are doubtful; see the notes after them.", "values": {"formation_energy_eV_per_atom": -3.418, "energy_above_hull_meV_per_atom": 0, "band_gap_eV": 3.82, "gap_is_direct": true, "least_direct_gap_eV": 3.82, "density_g_per_cm3": 4.11, "volume_Å3_per_atom": 14.69, "magnetic_order": "antiferromagnetic", "kind_of_order_is_decided_in_this_method": false, "net_moment_μB_per_formula_unit": 0.0, "dimensions_of_bonding": 3, "is_polar": false, "nearest_neighbours_Å": {"Mn–F": 1.8, "La–F": 2.31}, "neighbours": {"La": "8 F at 2.31 to 2.51 Å", "Mn": "6 F (1 at 1.80 and 5 at 1.81 Å) [MnF₆ octahedron]", "F1": "2 La at 2.31 and 2.33 Å (136° apart)", "F2, F3, F4, F5, F6 and F7": "1 Mn at 1.80 to 1.81 Å and 1 La at 2.42 to 2.51 Å"}, "lowest_mixture_of_other_formulas": [{"formula": "MnF4", "space_group": "I4_1/a", "share_of_atoms": 0.556, "formation_energy_eV_per_atom": -2.434, "structure_is_from": "the Materials Project"}, {"formula": "LaF3", "space_group": "P-3c1", "share_of_atoms": 0.444, "formation_energy_eV_per_atom": -4.524, "structure_is_from": "the Materials Project"}], "energy_above_that_mixture_meV_per_atom": -56}, "structure": {"cell": {"a": 9.113, "b": 5.428, "c": 12.212, "beta": 118.92}, "sites": [["La", "4e", 0.1904, 0.238, 0.2619], ["Mn", "4e", 0.2768, 0.7436, 0.042], ["F", "4e", 0.0407, 0.6297, 0.7237], ["F", "4e", 0.0506, 0.7372, 0.954], ["F", "4e", 0.2673, 0.5616, 0.163], ["F", "4e", 0.2713, 0.0198, 0.1225], ["F", "4e", 0.2888, 0.5728, 0.4234], ["F", "4e", 0.2848, 0.0358, 0.4638], ["F", "4e", 0.4969, 0.2387, 0.3675]], "relaxed_in": "r²SCAN+U (U = 1.7 eV on Mn)", "before_relaxation": {"source": "a guess, made by putting other elements into another crystal's structure, and relaxing or resizing it with learned potentials", "space_group": "P2_1/c", "cell": {"a": 9.079, "b": 5.537, "c": 12.14, "beta": 118.49}, "sites": [["La", "4e", 0.1936, 0.2409, 0.2634], ["Mn", "4e", 0.2734, 0.7439, 0.0413], ["F", "4e", 0.0384, 0.6156, 0.7256], ["F", "4e", 0.0476, 0.7341, 0.9545], ["F", "4e", 0.262, 0.5533, 0.1588], ["F", "4e", 0.2652, 0.0106, 0.1245], ["F", "4e", 0.2868, 0.5676, 0.425], ["F", "4e", 0.2878, 0.0244, 0.4609], ["F", "4e", 0.4994, 0.2447, 0.3668]]}}, "notes_on_the_results": {"notes": ["The lowest orders that were compared lie within 1 meV per magnetic atom of each other, so in this method the crystal would order only below about 10 K, if at all, unless other pairs of spins couple more strongly.", "Through its 8 F, La shares corners with 2 La and 6 Mn. Through its 6 F, Mn shares corners with 6 La.", "The relaxed crystal is itself among the listed phases, one built by analogy with a form of PrPtF₇.", "The magnetic order is undecided, since the lowest states are too close to rank with confidence.", "The gap depends on the order: in r²SCAN+U and on the same k-points, another state, with a net moment of 1.5 μB per formula unit, has a gap that is 0.09 eV narrower.", "Occupations of the d shells' natural orbitals, out of 1 for each spin, with U = 1.7 eV on Mn: Mn, majority 0.99 × 3, 0.39 × 2 and minority 0.29 × 2, 0.13 × 3.", "The band gap is direct, at the zone-boundary point k = (0, 0.5, 0). Here k is in the reciprocal axes of the conventional cell."]}, "run_times": {"relaxation_and_ground_state": ["The learned potential PET-OMat, first guess at the structure, which DFT may not use (36 atoms): 10 s on 4 vCPUs (AMD EPYC).", "r²SCAN+U single point, 20 runs (spin-polarised): from 12 s (36 atoms, 24 k-points, light settings) to 80 s (36 atoms, 72 k-points) on 16 vCPUs (AMD EPYC), summing to 8.2 min.", "r²SCAN+U single point (36 atoms, 24 k-points, light settings): 26 s on 4 vCPUs (AMD EPYC).", "r²SCAN+U relaxation (36 atoms, 24 k-points, spin-polarised, 7 steps): 32 s on 16 vCPUs (AMD EPYC).", "r²SCAN+U single point with band energies, 3 runs (36 atoms, 72 k-points, spin-polarised): from 68 s (bands at 9 k-points) to 2.1 min (bands at 60 k-points) on 16 vCPUs (AMD EPYC), summing to 4.6 min.", "Together these used 3.6 vCPU-hours."]}}